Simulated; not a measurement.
{"formula": "K3SmTm2S6", "space_group": "C2/m", "property": "effective masses", "method": {"name": "r²SCAN+rVV10 without spin–orbit coupling or phonons, as the bare bands' conductivity masses, averaged over each edge's carriers at 300 K", "program": "Our DFT code and BoltzTraP2 26.3.1", "known_error": "We have no test with 4f electrons in the core, and in our tests against HSE06 with spin–orbit coupling, r²SCAN's mean masses were 8% off for the electrons of 12 semiconductors and 13% off for the holes of nine, which were mostly too light."}, "notes": ["A carrier's mass is the harmonic mean over directions.", "The distance to the next band is the least at one k-point, among the states within 0.1 eV of the edge.", "Real 4f levels, which are left out, can lie within the gap, and then take the place of a band edge.", "Coordinates of k are in the reciprocal axes of the conventional cell.", "The remaining notes are on the crystal's structure and ground state.", "Sm and Tm are calculated as trivalent, with their 4f electrons held in the core, so those moments and levels are left out. Their PAW files are pslibrary's, regenerated with an added f projector that was set by agreement with VASP.", "Sm's empty 4f level may really lie below the conduction band, and narrow the gap. Tm's empty 4f level may really lie below the conduction band, and narrow the gap.", "The gap in r²SCAN+rVV10 is usually too narrow, unless a real 4f level lies inside it."], "structure": {"cell": {"a": 6.945, "b": 12.028, "c": 7.627, "beta": 107.69}, "sites": [["K", "2a", 0, 0, 0], ["K", "4g", 0, 0.3349, 0], ["Sm", "2d", 0, 0.5, 0.5], ["Tm", "4h", 0, 0.1669, 0.5], ["S", "4i", 0.2256, 0, 0.7033], ["S", "8j", 0.2391, 0.3289, 0.7038]], "relaxed_in": "r²SCAN+rVV10", "starting_structure": "a calculated one from the Alexandria database"}, "values": {"electron_mass_mₑ": 0.55, "electron_masses_by_direction_mₑ": {"along b": 0.49, "along a": 0.49, "normal to the ab plane": 0.71}, "electron_density_of_states_mass_mₑ": 1.4, "effective_density_of_conduction_states_at_300_K_per_cm3": 4.1e+19, "conduction_bottom_at": "zone-boundary point k = (0, 1, 0)", "distance_to_the_next_conduction_band_eV": 0.47, "hole_mass_mₑ": 0.87, "hole_masses_by_direction_mₑ": {"along a": 0.62, "along b": 0.62, "normal to the ab plane": 3.8}, "hole_density_of_states_mass_mₑ": 1.6, "effective_density_of_valence_states_at_300_K_per_cm3": 5.3e+19, "valence_top_at": "Γ", "distance_to_the_next_valence_band_eV": 0.0}, "ground_state": {"method": "r²SCAN+rVV10", "program": "our DFT code", "energy_above_hull_meV_per_atom": 4, "magnetic_order_without_4f_moments": "none"}, "notes_on_the_results": {"notes": ["Two bands meet at the valence top, to within 5 meV."]}, "run_times": {"this_property": ["Our DFT code, r²SCAN+rVV10 single point with band energies, 6 runs (12 atoms, 32 k-points): from 12 s (bands at 55 k-points) to 26 s (bands at 293 k-points) on 16 vCPUs (Intel Xeon), summing to 1.9 min.", "BoltzTraP2, band interpolation and Boltzmann transport (12 atoms, 6 bands, 722 irreducible k-points): 24 s on 4 vCPUs (AMD EPYC).", "Together these used 31 vCPU-minutes."]}}